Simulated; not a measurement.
{"formula": "C2H4LiN5O6", "space_group": "C2/c", "property": "Bader charges", "method": {"name": "r²SCAN+rVV10, with Bader's analysis of the density", "program": "our DFT code", "known_error": "In our tests on over 100 crystals, our DFT code's and VASP's mean charges of an element differed by 0.01 e in the median, and by about 0.3 e at most, in perchlorates, where our DFT code's match a calculation with all the electrons."}, "notes": ["Sites are numbered by element in the order of the structure's list, and are given only where an element's atoms differ by 0.05 e or more.", "A Bader charge is not an oxidation state: in a salt it's usually smaller, and in an alloy it also counts how the atoms share the space.", "Our own script averages the atoms' charges, and gives any maximum of the density on a bond between two like atoms of a non-metal or metalloid to those atoms.", "The remaining notes are on the crystal's structure and ground state.", "The gap in r²SCAN+rVV10 is typically 20 to 30% too narrow, by our tests."], "values": {"mean_charges_e": {"Li": 0.92, "C": 1.44, "O": -0.73, "N": -0.38, "H": 0.62}, "charges_of_unlike_sites_e": {"O1": -1.27, "O2": -0.45, "O3": -0.48, "N1": -1.26, "N2": -0.68, "N3": 0.36}, "mean_basin_volumes_Å3": {"Li": 3.4, "C": 5.2, "O": 16.7, "N": 10.3, "H": 2.1}}, "structure": {"cell": {"a": 15.134, "b": 8.281, "c": 6.155, "beta": 113.89}, "sites": [["Li", "4e", 0, 0.0623, 0.25], ["C", "8f", 0.0694, 0.4265, 0.2676], ["O", "8f", 0.0834, 0.0906, 0.6612], ["O", "8f", 0.1748, 0.2303, 0.2706], ["O", "8f", 0.2216, 0.4811, 0.3025], ["N", "4e", 0, 0.3223, 0.25], ["N", "8f", 0.046, 0.4174, 0.7617], ["N", "8f", 0.1623, 0.3748, 0.2824], ["H", "8f", 0.0836, 0.2037, 0.7076], ["H", "8f", 0.1504, 0.0649, 0.6952]], "relaxed_in": "r²SCAN+rVV10", "starting_structure": "a calculated one from the Materials Cloud three-dimensional crystals database, as copied in the data set Massive Atomic Diversity"}, "ground_state": {"method": "r²SCAN+rVV10", "program": "our DFT code", "energy_above_hull_meV_per_atom": 488, "magnetic_order": "none"}, "run_times": {"this_property": ["Our DFT code, r²SCAN+rVV10 single point with Bader charges (36 atoms, 120 k-points): 23 s on 16 vCPUs (Intel Xeon)."]}}